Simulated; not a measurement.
{"formula": "Ta2Co", "space_group": "I4/mcm", "property": "pair of antisites", "of": {"defect": "Co and Ta on each other's sites", "charge": 0}, "method": {"name": "r²SCAN supercell, relaxed in a fixed cell", "program": "dft", "known_error": "It wasn't checked against measurement; in seven tests a larger cell changed it by up to 0.34 eV, and may change it by more where the two atoms aren't neighbours or leave their sites."}, "notes": ["Two nearby atoms of unlike elements, from among Co and Ta, were exchanged in a supercell of 48 atoms that repeats every 9.9 Å, and all atoms were relaxed in the fixed cell.", "The values leave out spin–orbit coupling."], "structure": {"cell": {"a": 6.079, "c": 4.965}, "sites": [["Ta", "8h", 0.1614, 0.6614, 0], ["Co", "4a", 0, 0, 0.25]], "relaxed_in": "r²SCAN", "starting_structure": "a measured one from the Crystallography Open Database"}, "values": {"energy_to_exchange_two_nearby_atoms_eV": 2.9}, "ground_state": {"method": "r²SCAN", "program": "dft", "energy_above_hull_meV_per_atom": 0, "magnetic_order": "none"}, "notes_on_the_results": {"notes": ["The pair is Co–Ta (2.60 Å), whose exchange takes 2.90 eV.", "The mean distance to the atoms that were nearest to each site goes from 2.57 to 2.71 Å with Ta on Co's site and from 2.63 to 2.54 Å with Co on Ta's site.", "The exchanged atoms' moments: Co +1.1 μB, against +0.0 on its own site. Each is counted in a sphere whose size follows the atom's shortest bond, so part of a change can come from that. It has a moment of 0.99 μB.", "A learned potential (PET-OMat) gave DFT its first guess, and found no other low minimum by pushing the atoms around this pair, leaving aside any in which it goes back."]}, "run_times": {"this_property": ["The learned potential PET-OMat, relaxations of a supercell with an antisite pair (48 atoms, 1 defect position): 23 s on 16 vCPUs (AMD EPYC).", "r²SCAN relaxation in a fixed cell, 3 runs (48 atoms, 3×3×3 k-mesh): from 4.2 min (3 steps) to 43 min (spin-polarised, 5 steps) on 16 vCPUs, summing to 56 min.", "r²SCAN single point (48 atoms, 3×3×3 k-mesh, spin-polarised): 5.9 min on 16 vCPUs (AMD EPYC).", "r²SCAN single point, 2 runs (6 atoms): 3 s (6×6×6 k-mesh) and 10 s (1,536 k-points) on 4 vCPUs (AMD EPYC).", "r²SCAN single point (48 atoms, 192 k-points, spin-polarised): 75 min on 32 vCPUs (Intel Xeon).", "Together these used 57 vCPU-hours.", "Its runs, timed or not, include those on the perfect crystal."]}}